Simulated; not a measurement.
{"formula": "Cu2Cd0.667Zn0.333GeSe4", "space_group": "I-42m", "property": "random alloy", "of": {"alloy": "Cu2Cd1-xZnxGeSe4", "x": 0.333}, "method": {"name": "r²SCAN on a special quasirandom cell of 96 atoms, at 0 K and without the entropy of mixing; the gap is HSE06's without spin–orbit coupling, self-consistent on one k-point, plus what a dense mesh adds in the end members, and with degenerate band edges averaged", "program": "The DFT code, and icet 4.0 for the arrangement", "known_error": "In our tests on 80 compounds of Cu or Ag, HSE06 missed the measured gap by 0.35 eV on average, and was usually too narrow."}, "notes": ["The gap with spin–orbit coupling is HSE06's, less the 0.05 eV that the coupling takes from the end members' gaps in r²SCAN, in proportion.", "In our tests two codes' mixing energies differed by up to 1.3 meV per atom, which here would be 0.05 eV in the interaction parameter.", "The cell holds only 4 Zn atoms, so it is a rough stand-in for a random alloy, above all for the bowing.", "The distances are means over each shared site's 4 nearest atoms.", "The formation energy is relative to fcc Cu, hcp Cd, hcp Zn, diamond Ge and trigonal Se.", "Coordinates of k are in the reciprocal axes of the conventional cell."], "values": {"band_gap_eV": 0.84, "band_gap_with_spin_orbit_eV": 0.79, "gap_type": "direct", "valence_top_at": "Γ", "conduction_bottom_at": "Γ", "gaps_to_the_conduction_edge_at_other_points_eV": {"zone-boundary point k = (0.5, 0.5, 0)": 1.22}, "bowing_at_this_x_eV": -0.04, "end_members_gaps_in_this_structure_eV": {"Cu2CdGeSe4": 0.85, "Cu2ZnGeSe4": 0.81}, "mixing_energy_meV_per_atom": 1.5, "interaction_parameter_eV_per_shared_site": 0.054, "formation_energy_eV_per_atom": -0.422, "density_g_per_cm3": 5.61, "volume_Å3_per_atom": 22.65, "volume_above_vegards_law_percent": 0.0, "mean_nearest_neighbour_distances_Å": {"Cd–Se": 2.66, "Zn–Se": 2.49}}, "structure": {"cell": {"a": 5.705, "c": 11.134}, "sites": [["Cu", "4d", 0, 0.5, 0.25], [{"Cd": 0.667, "Zn": 0.333}, "2a", 0, 0, 0], ["Ge", "2b", 0, 0, 0.5], ["Se", "8i", 0.2352, 0.2352, 0.3668]], "relaxed_in": "r²SCAN", "starting_structure": "one between the relaxed Cu2CdGeSe4 and Cu2ZnGeSe4, both begun in the structure of Cu2CdGeSe4, which is a calculated one from the Materials Project"}, "ground_state": {"method": "r²SCAN", "program": "dft", "energy_above_hull_meV_per_atom": 6}, "notes_on_the_results": {"notes": ["Among measured and predicted phases the hull is of Cu5Ge2Se7 (C2), CdSe (P6_3mc), ZnSe (F-43m), GeSe2 (P2_1/c) and Ge, and lies 5 meV per atom below the end members in this structure, from which the mixing energy is taken.", "The structure is the supercell's average, in Cu2CdGeSe4's symmetry, and the atoms lie up to 0.14 Å from its sites. A learned potential took the relaxation's first steps, and DFT finished it."]}, "run_times": {"this_property": ["r²SCAN single point, 5 runs (8 atoms): from 6 s (75 k-points, light settings) to 15 s (200 k-points) on 4 vCPUs (AMD EPYC), summing to 49 s.", "r²SCAN relaxation (8 atoms, 5×5×5 k-mesh, 4 steps): 17 s on 4 vCPUs (AMD EPYC).", "r²SCAN single point with band energies, 3 runs (8 atoms, 147 k-points): from 8 s (bands at 3 k-points) to 15 s (bands at 70 k-points) on 4 vCPUs (AMD EPYC), summing to 31 s.", "The learned potential PET-MAD, first guess at the structure, which DFT may not use (8 atoms): 16 s on 4 vCPUs (Intel Xeon).", "r²SCAN single point, 7 runs (8 atoms): from 16 s (200 k-points, light settings) to 39 s (600 k-points) on 4 vCPUs (Intel Xeon), summing to 2.6 min.", "r²SCAN relaxation (8 atoms, 245 k-points, 4 steps): 36 s on 4 vCPUs (Intel Xeon).", "r²SCAN relaxation (96 atoms, 2×2×2 k-mesh, 4 steps): 4.8 min on 16 vCPUs (Intel Xeon).", "r²SCAN single point with band energies, 5 runs (8 atoms): from 9 s (12 k-points, bands at 2 k-points) to 49 s (245 k-points, bands at 114 k-points) on 4 vCPUs (Intel Xeon), summing to 1.9 min.", "r²SCAN single point with band energies (96 atoms, 1 k-point, bands at 3 k-points): 87 s on 16 vCPUs (Intel Xeon).", "The learned potential PET-MAD, relaxations of the shaken end members, with the choice of their supercell (96 atoms): 41 s on 4 vCPUs (Intel Xeon).", "HSE06 single point with band energies, 4 runs (8 atoms, bands at 2 k-points): from 25 s (12 k-points) to 33 s (75 k-points) on 16 vCPUs (Intel Xeon), summing to 1.9 min.", "icet and the learned potential PET-MAD, search for a special quasirandom structure, and its relaxation to start DFT from (96 atoms): 38 s on 4 vCPUs (AMD EPYC).", "r²SCAN+SOC single point with band energies, 2 runs (8 atoms, 12 k-points, bands at 2 k-points): 27 to 28 s each on 4 vCPUs (Intel Xeon).", "HSE06 single point with unfolded bands (96 atoms, 1 k-point, bands at 2 k-points): 46 min on 32 vCPUs (Intel Xeon).", "Together these used 27 vCPU-hours.", "Its runs, timed or not, include those on its pure end members."]}}